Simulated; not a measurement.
{"formula": "FeZrSbO6", "space_group": "P312", "property": "magnetic ground state among collinear orders", "method": {"name": "r²SCAN+U (U = 2.5 eV on Fe)", "program": "dft", "known_error": "On oxides and halides with a U in our tests, it told rightly whether a magnet has a net moment or is an antiferromagnet in 158 of 184, missed measured ordered moments by 0.3 μB on average, and gave an order to 10 of 11 that really have none. Its competing phases and elements may have used one too. Put on one zero, their energies agreed within 0.13 meV per atom in nine of ten, but about one magnetic run in fifty ended in another state."}, "notes": ["The moments are spins alone, and a site's is that within a sphere whose radius is about 0.4 of its atom's shortest bond.", "The values with spin–orbit coupling rest on a further run, with no atom moved and the spins started along c. All the others leave it out.", "In our tests on oxides, the gap in r²SCAN with a U missed measured ones by 0.5 eV on average, and was about as often too wide as too narrow."], "caution": "Some of these results are doubtful; see the notes after them.", "values": {"magnetic_order": "antiferromagnetic", "kind_of_order_is_decided_in_this_method": true, "net_moment_μB_per_formula_unit": 0.0, "site_moments_μB": {"Fe": [4.02, -4.02], "O": [0.09, -0.09]}, "with_spin_orbit": {"sizes_of_spin_moments_μB": {"Fe": 4.02}}, "without_it_on_the_same_k_points": {"sizes_of_spin_moments_μB": {"Fe": 4.02}}, "list_of_orders": [{"order": "the ground state's order (spins opposed in all of the Fe–Fe pairs at 4.59 Å and none at 5.12 Å)", "energy_meV_per_magnetic_atom": -3.5}, {"order": "spins opposed in half of the Fe–Fe pairs at 4.59 Å and 2/3 at 5.12 Å", "energy_meV_per_magnetic_atom": -3.4}, {"order": "spins opposed in none of the Fe–Fe pairs at 4.59 Å and 2/3 at 5.12 Å", "energy_meV_per_magnetic_atom": -2.8}, {"order": "spins opposed in all of the Fe–Fe pairs at 4.59 Å and 2/3 at 5.12 Å", "energy_meV_per_magnetic_atom": -1.9}, {"order": "parallel spins", "energy_meV_per_magnetic_atom": 0}]}, "structure": {"cell": {"a": 5.119, "c": 4.589}, "sites": [["Fe", "1a", 0, 0, 0], ["Zr", "1d", "1/3", "2/3", 0.5], ["Sb", "1e", "2/3", "1/3", 0], ["O", "6l", 0.3395, 0.011, 0.2357]], "relaxed_in": "r²SCAN+U (U = 2.5 eV on Fe)", "starting_structure": "a calculated one, made by putting other elements into a structure from the Materials Project or the Crystallography Open Database and relaxing it with the learned potential PET-OMat"}, "ground_state": {"method": "r²SCAN+U", "program": "dft", "energy_above_hull_meV_per_atom": 53}, "notes_on_the_results": {"notes": ["By their coarse meshes of k-points, the list's energies can be several meV off.", "Spins are opposed in all of the Fe–Fe pairs at 4.59 Å and in none at 5.12 Å. The spins form alternating (001) layers, 4.6 Å apart.", "This is the lowest state found from seven collinear starts. The list's distances and energies, per Fe, are from rougher runs with fewer k-points, on the structure relaxed from parallel spins. With the full k-points, and relaxed only where that promised a gain, this state lies 3.5 meV per Fe below parallel spins. Relaxing this order promised next to no gain, so its structure is the one to which the parallel start relaxed. The list leaves out the state without moments, which lies at +2411."]}}